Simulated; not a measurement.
{"formula": "Ca2CdBiSb", "space_group": "Cmc2_1", "property": "refractive index and optical absorption", "method": {"name": "r²SCAN with spin–orbit coupling, by independent particles, with the shift that would give HSE06's gap without the coupling, and without excitons, local fields or phonons", "program": "dft"}, "notes": ["Optical spectrum by independent particles, in the DFT code with r²SCAN and spin–orbit coupling, on the structure that r²SCAN+rVV10 relaxed, without excitons, local fields or phonons. Each transition is smeared by 0.1 eV, which limits how well an onset is placed.", "The remaining notes are on the crystal's structure and ground state.", "Without spin–orbit coupling, the gap in r²SCAN+rVV10 of a compound of Pb, Bi or Po can be far wider than the real one, as it is in PbTe and Bi₂Te₃.", "With spin–orbit coupling a gap in r²SCAN+rVV10 is usually too narrow, so it needn't be nearer the real one than the gap without."], "caution": "Some of these results are doubtful; see the notes after them.", "values": {"refractive_index_at_589_nm": null, "onset_of_direct_absorption_at_1_per_μm_eV": null}, "structure": {"cell": {"a": 4.665, "b": 17.66, "c": 7.269}, "sites": [["Ca", "4a", 0, 0.0205, 0], ["Ca", "4a", 0, 0.1947, 0.3045], ["Cd", "4a", 0, 0.4025, 0.1709], ["Bi", "4a", 0, 0.1799, 0.7941], ["Sb", "4a", 0, 0.4335, 0.7787]], "relaxed_in": "r²SCAN+rVV10", "starting_structure": "a calculated one from the Open Quantum Materials Database"}, "ground_state": {"method": "r²SCAN+rVV10", "program": "dft", "energy_above_hull_meV_per_atom": 0, "magnetic_order": "none"}, "notes_on_the_results": {"notes": ["Since the unshifted direct gap with the coupling is so narrow, none of the figures in these notes is given as a value.", "Every transition is moved up by 0.15 eV, which without the coupling would make the least direct gap 0.64 eV, as in HSE06. The coupling narrows r²SCAN's least direct gap by 0.36 eV, to 0.12 eV, which the shift makes 0.28 eV. It narrows r²SCAN's band gap by 0.37 eV, and the same change turns the 0.57 eV in HSE06 into 0.20 eV.", "Averaged over polarisations, absorption reaches 1 per μm (10⁴ cm⁻¹) at 0.49 eV, which is 0.30 eV above the band gap of 0.20 eV, and 10 per μm at 1.75 eV. At 589 nm (2.10 eV) it is 21 per μm.", "Some polarisation reaches 1 per μm at 0.28 eV, and at 1.01 eV all of them do, a spread of 0.73 eV. By axis, it is first reached at 1.01 eV along a, 0.46 eV along b and 0.28 eV along c. In between, the strongest absorption falls back to 1.6 per μm, at 0.45 eV.", "Up to 7 eV, the mean ε₂, smoothed by 0.1 eV, has a peak of 19 at 2.9 eV.", "With the ions held, the mean permittivity is 13.91 in the static limit, for a long-wave index of 3.73 and a birefringence of 0.219. At 589 nm the mean refractive index is 4.42 (4.41 along a, 4.57 along b and 4.30 along c), with a birefringence of 0.270. That photon's energy lies above the direct gap, so the index there is the real part of a complex one, and can change fast with the wavelength. The mean index rises by 0.1478 from 656 to 486 nm, for an Abbe number of 23.2, which doesn't count, since the crystal absorbs at or near those wavelengths.", "Sunlight (AM1.5G) offers 69.0 mA/cm² above the band gap of 0.20 eV, of which a film 500 nm thick on a mirror, with no reflection at its front, absorbs 61.9 by direct transitions. With only the radiative loss of a perfect absorber with that gap, the film's efficiency would be 1.2%.", "Without the coupling, by the same functional and shift, absorption would reach 1 per μm at 0.90 eV, which is 0.33 eV above its band gap of 0.57 eV; the spread between polarisations would be 0.64 eV; at 589 nm the absorption would be 14 per μm and the index 4.50; the film's efficiency would be 13.8%.", "The shift exceeds the unshifted direct gap with the coupling, so the strength of the absorption near the edge is uncertain. The coupling could be strong enough here to have inverted the bands, which this crystal's symmetry wouldn't show. If it has, this isn't an ordinary insulator's spectrum. With the coupling the unshifted direct gap is under 0.15 eV. In this sum one k-point at so narrow a gap stands for its whole cell of the mesh, or is missed, so the absorption near the edge and the permittivity can be out several times over."], "on_the_method": {"known_error": "Our tests don't cover a spectrum that fails its checks."}}, "run_times": {"this_property": ["r²SCAN single point, 2 runs (10 atoms): 20 s (36 k-points) and 28 s (160 k-points) on 4 vCPUs (Intel Xeon).", "r²SCAN single point with band energies (10 atoms, 120 k-points, bands at 102 k-points): 23 s on 16 vCPUs (Intel Xeon).", "r²SCAN single point with band energies (10 atoms, 120 k-points, bands at 15 k-points): 31 s on 4 vCPUs (Intel Xeon).", "HSE06 single point with band energies (10 atoms, 48 k-points, bands at 1 k-point): 25 s on 16 vCPUs (Intel Xeon).", "r²SCAN+SOC single point with band energies (10 atoms, 48 k-points, with a search for the band edges over many further k-points): 41 s on 16 vCPUs (AMD EPYC).", "r²SCAN+SOC ground state and band symmetries (10 atoms, 144 k-points): 2.2 min on 16 vCPUs (Intel Xeon).", "r²SCAN+SOC single point with independent-particle optics (10 atoms, 100 k-points, 2,700-point k-mesh for the optics, 286 bands): 9.5 min on 16 vCPUs (AMD EPYC).", "r²SCAN single point with independent-particle optics (10 atoms, 100 k-points, 2,700-point k-mesh for the optics, 143 bands): 92 s on 16 vCPUs (AMD EPYC).", "r²SCAN single point with independent-particle optics (10 atoms, 144 k-points, 143 bands, k·p interpolation between the k-points): 2.6 min on 4 vCPUs (Intel Xeon).", "Together these used 4.2 vCPU-hours."]}}